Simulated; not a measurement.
{"material": "amorphous SiO₂/largely crystalline HfO₂ with an oxide layer of 50% Bi and 50% Ge", "family": "dipole layers between amorphous silica and largely crystalline hafnia", "design": {"dopant": "Ge", "codopant": "Bi", "share": 50}, "added_cations_1e14_per_cm2": {"Bi": 3.63, "Ge": 3.63}, "method": "Learned potentials made this structure. NEP89 quenched the two films, and PET-MAD relaxed them, and then, with every mass set to 25 u, melted the middle of the stack at 5000 K, held it at 3200 K for 4.5 ps, cooled it to 1400 K in 9 ps and then to 100 K, and relaxed it. r²SCAN at 500 eV (PAW, Γ point, dipole correction) then relaxed it for up to 12 steps, towards 0.12 eV/Å. Atoms tagged 0 stayed where the potentials put them, and those tagged 2 moved as one body. The undoped stacks' and crystalline oxides' values were calculated beforehand in the DFT code, with the same PAW files. A threshold shift is the vacuum step of a blank, which is the same stack with a layer of HfO₂, less this stack's.", "check_against_measurements": "This method missed its check: for six elements, differences between mean shifts were 0.32 V off, where 0.25 was allowed and predicting no change gives 0.44. That supports a large change's direction, and not its size. The other quantities are unchecked. No measured shift was compared for Bi. No measured shift was compared for Ge.", "limits": "There is no silicon channel, gate metal or fixed charge, and the layer was put at the interface by hand. The potentials have no explicit long-range electrostatics. PET-MAD's energies favour large dipoles more than r²SCAN's do, so it probably exaggerates differences between layers. The slab's free faces can set its gap. The melt's height is fixed by an assumed volume for each oxide, which the added thickness mostly repeats.", "note": "This is one small glass. Its step scatters from glass to glass by 0.6 to 1.2 V, depending on the layer, so only the mean of many is a prediction. A state's shares are as the DFT code divides it among the atoms, and another division would give other shares.", "zero_of_the_shifts": "The blank only adds HfO₂ to HfO₂, which should shift nothing, yet its vacuum step lies 0.26 ± 0.05 V from that of the stack with no layer, for an unknown cause. So the zero of these shifts is unsure by about that much, and those from the blank were mostly more negative than the measured ones.", "threshold_shift_of_all_cells_V": {"mean": -0.493, "standard_error": 0.067, "cells": 128, "mean_from_the_stack_with_no_layer": -0.228}, "r2SCAN": {"vacuum_step_hafnia_less_silica_eV": -1.272, "slab_gap_eV": 3.828, "highest_filled_state_shares": {"O": 0.83, "Si": 0.01, "Hf": 0.03, "Ge": 0.0, "Bi": 0.12}, "lowest_empty_state_shares": {"O": 0.55, "Si": 0.05, "Hf": 0.02, "Ge": 0.33, "Bi": 0.04}, "threshold_shift_V": -0.505, "largest_force_left_eV_per_angstrom": 0.117, "dopants": {"Bi": {"effective_coordination_number": 3.43, "oxygen_bond_angstrom": 2.175, "share_of_its_oxygens_on_Si": 0.47, "share_of_its_oxygens_on_Hf": 0.53}, "Ge": {"effective_coordination_number": 3.95, "oxygen_bond_angstrom": 1.76, "share_of_its_oxygens_on_Si": 0.43, "share_of_its_oxygens_on_Hf": 0.43}}, "Si_O_Si_bridges": 40, "oxygens_on_one_Si": 17, "O_O_bonds": 0}, "structure_from_the_learned_potentials": {"cell_angstrom": [10.5, 10.5, 30.0], "elements": "O O Si O Si Si Si O O O O Si O O O O O O O Si O Si O Si O Si Si O O Si O Si O O O O O Si O O Si O Si Si O O Si O O O O Si Si O O O Si O Si O O O O O O O O Si O Si Si O O O O O Hf O O Hf Hf Hf O O Hf O O O O O Hf O O Hf Hf Hf Hf O O O O O Hf O Hf O O O Hf O O O O O O O Hf Hf Hf Hf Hf O Hf Hf O O O O O O Hf O O Hf O O O Hf O O Hf O O O Ge O Bi O Bi O O Ge O O O O O O Bi O Bi O O Ge O Ge", "tags": "1010111001001001011010101001001001000011101110100000010011100111011000101121211111112112222112121211112112212112222211111121211111112111122111111111111111111111111111", "positions_angstrom": [[3.664, 1.234, 10.133], [4.858, 1.587, 7.805], [5.085, 6.951, 9.656], [4.294, 5.002, 6.883], [0.434, 3.389, 11.635], [2.441, 1.416, 11.168], [2.854, 7.999, 18.213], [9.667, 4.363, 6.288], [8.791, 8.791, 8.431], [8.057, 4.822, 17.947], [9.619, 6.216, 7.951], [8.195, 3.984, 6.908], [4.666, 5.987, 10.888], [8.882, 0.385, 5.336], [7.023, 5.058, 6.552], [9.969, 4.152, 10.601], [2.601, 3.229, 6.072], [1.855, 2.907, 10.992], [7.509, 3.107, 10.927], [2.325, 1.642, 6.172], [0.423, 7.164, 16.037], [7.65, 1.052, 6.182], [2.959, 7.814, 16.364], [9.894, 7.629, 8.687], [1.796, 8.202, 14.034], [5.708, 5.776, 7.14], [1.197, 8.036, 6.412], [9.062, 6.182, 12.722], [0.794, 8.129, 8.009], [0.125, 5.529, 6.857], [5.62, 8.298, 10.353], [8.999, 10.402, 8.437], [2.305, 1.253, 7.776], [4.584, 7.336, 13.163], [0.942, 1.291, 5.43], [7.701, 0.554, 7.734], [5.988, 5.991, 8.728], [3.509, 1.893, 8.682], [7.841, 0.661, 12.556], [7.866, 8.358, 11.92], [4.894, 5.896, 12.498], [0.524, 9.231, 5.559], [7.335, 9.577, 12.953], [1.826, 7.206, 15.299], [0.975, 4.292, 12.902], [8.339, 3.732, 8.505], [2.389, 4.554, 13.674], [3.242, 3.494, 8.692], [4.696, 9.592, 7.248], [5.389, 7.23, 6.478], [7.774, 2.646, 6.129], [4.857, 0.524, 6.547], [4.173, 8.086, 7.156], [7.935, 5.765, 10.48], [3.883, 7.493, 8.65], [3.593, 0.827, 5.563], [8.392, 4.218, 10.097], [3.077, 1.115, 12.631], [8.653, 7.007, 11.365], [1.544, 5.079, 7.517], [6.196, 0.616, 5.649], [10.187, 1.983, 12.013], [6.325, 5.403, 13.063], [9.862, 7.444, 10.327], [0.556, 6.672, 5.791], [9.299, 0.347, 9.993], [3.687, 4.851, 12.807], [10.387, 0.167, 5.916], [2.803, 8.039, 6.295], [2.924, 4.26, 7.287], [10.216, 0.458, 11.341], [10.269, 0.291, 7.527], [4.946, 2.77, 21.295], [8.426, 0.9, 21.869], [6.02, 4.497, 22.84], [5.388, 4.41, 18.788], [1.745, 6.243, 23.817], [4.96, 6.254, 21.395], [9.857, 2.821, 19.148], [9.543, 6.098, 16.884], [1.506, 6.164, 20.086], [5.356, 10.188, 19.125], [7.128, 10.013, 20.061], [8.396, 8.148, 21.813], [9.43, 0.995, 23.595], [7.614, 2.746, 20.298], [3.71, 0.897, 19.863], [6.018, 0.997, 22.847], [8.216, 2.744, 23.941], [3.075, 7.995, 23.778], [6.908, 6.249, 22.222], [0.66, 1.872, 15.955], [8.698, 0.786, 17.8], [1.745, 9.741, 23.82], [3.97, 7.953, 21.926], [6.909, 2.746, 22.222], [1.19, 2.877, 20.271], [8.214, 6.239, 23.937], [6.174, 9.979, 17.113], [0.39, 7.773, 20.635], [0.525, 1.006, 20.525], [10.007, 6.165, 18.959], [9.432, 4.495, 23.582], [4.448, 8.515, 18.172], [4.125, 2.875, 18.949], [3.071, 0.993, 23.768], [10.494, 2.737, 22.878], [2.923, 7.996, 20.115], [6.908, 9.747, 22.225], [8.364, 4.493, 21.91], [2.509, 6.229, 21.964], [8.214, 9.741, 23.948], [10.493, 6.242, 22.881], [10.492, 9.741, 22.89], [6.018, 7.997, 22.849], [0.705, 4.49, 24.654], [4.026, 4.538, 21.951], [4.011, 0.989, 21.949], [8.264, 9.738, 16.362], [8.8, 4.47, 19.884], [1.866, 3.235, 16.542], [3.939, 2.768, 16.945], [9.43, 7.995, 23.59], [8.966, 7.805, 19.704], [3.073, 4.497, 23.766], [2.284, 6.464, 18.303], [1.805, 9.252, 18.31], [2.489, 9.811, 21.937], [5.554, 2.567, 12.917], [7.653, 6.269, 20.289], [5.804, 1.568, 16.424], [4.962, 9.682, 21.278], [0.705, 0.995, 24.664], [8.946, 1.048, 19.806], [5.695, 1.557, 18.462], [2.022, 2.737, 18.484], [2.941, 4.332, 20.179], [1.744, 2.742, 23.815], [0.704, 7.989, 24.662], [9.727, 9.663, 19.624], [1.228, 9.575, 20.184], [10.018, 9.781, 15.611], [0.289, 4.594, 20.713], [2.473, 2.584, 21.947], [6.353, 4.8, 17.403], [5.736, 9.871, 12.761], [9.086, 2.514, 16.509], [8.351, 5.614, 15.324], [0.923, 10.177, 14.227], [2.866, 3.144, 14.436], [10.109, 9.886, 12.537], [7.964, 5.203, 13.702], [8.533, 7.983, 17.616], [1.3, 0.333, 10.848], [8.219, 3.437, 13.574], [5.814, 6.266, 16.65], [7.596, 1.133, 15.557], [6.524, 3.44, 16.298], [5.18, 8.132, 16.027], [0.331, 4.486, 16.776], [4.235, 8.938, 11.811], [4.509, 0.902, 15.024], [7.536, 9.118, 14.508], [4.141, 1.969, 13.743], [2.229, 5.636, 14.871], [7.289, 2.342, 12.518]]}, "structure_after_r2SCAN": {"cell_angstrom": [10.5, 10.5, 30.0], "elements": "O O Si O Si Si Si O O O O Si O O O O O O O Si O Si O Si O Si Si O O Si O Si O O O O O Si O O Si O Si Si O O Si O O O O Si Si O O O Si O Si O O O O O O O O Si O Si Si O O O O O Hf O O Hf Hf Hf O O Hf O O O O O Hf O O Hf Hf Hf Hf O O O O O Hf O Hf O O O Hf O O O O O O O Hf Hf Hf Hf Hf O Hf Hf O O O O O O Hf O O Hf O O O Hf O O Hf O O O Ge O Bi O Bi O O Ge O O O O O O Bi O Bi O O Ge O Ge", "tags": "1010111001001001011010101001001001000011101110100000010011100111011000101121211111112112222112121211112112212112222211111121211111112111122111111111111111111111111111", "positions_angstrom": [[3.619, 1.171, 10.102], [4.858, 1.587, 7.805], [5.039, 6.904, 9.655], [4.294, 5.002, 6.883], [0.36, 3.255, 11.608], [2.344, 1.29, 11.079], [2.686, 7.708, 18.066], [9.667, 4.363, 6.288], [8.791, 8.791, 8.431], [7.868, 4.562, 17.755], [9.619, 6.216, 7.951], [8.195, 3.984, 6.908], [4.527, 5.896, 10.808], [8.882, 0.385, 5.336], [7.023, 5.058, 6.552], [9.887, 4.037, 10.61], [2.601, 3.229, 6.072], [1.763, 2.786, 10.921], [7.403, 3.024, 10.862], [2.325, 1.642, 6.172], [0.254, 6.94, 15.843], [7.65, 1.052, 6.182], [2.8, 7.596, 16.238], [9.894, 7.629, 8.687], [1.7, 8.006, 13.9], [5.708, 5.776, 7.14], [1.197, 8.036, 6.412], [8.988, 6.083, 12.678], [0.794, 8.129, 8.009], [0.125, 5.529, 6.857], [5.535, 8.215, 10.425], [8.999, 10.402, 8.437], [2.305, 1.253, 7.776], [4.475, 7.141, 13.142], [0.942, 1.291, 5.43], [7.701, 0.554, 7.734], [5.988, 5.991, 8.728], [3.509, 1.893, 8.682], [7.729, 0.52, 12.416], [7.797, 8.263, 11.802], [4.787, 5.733, 12.405], [0.524, 9.231, 5.559], [7.224, 9.442, 12.84], [1.684, 7.007, 15.158], [0.889, 4.162, 12.859], [8.339, 3.732, 8.505], [2.325, 4.389, 13.583], [3.242, 3.494, 8.692], [4.696, 9.592, 7.248], [5.389, 7.23, 6.478], [7.774, 2.646, 6.129], [4.857, 0.524, 6.547], [4.173, 8.086, 7.156], [7.898, 5.694, 10.442], [3.883, 7.493, 8.65], [3.593, 0.827, 5.563], [8.328, 4.143, 10.092], [2.944, 0.942, 12.544], [8.62, 6.924, 11.318], [1.544, 5.079, 7.517], [6.196, 0.616, 5.649], [10.145, 1.854, 12.031], [6.238, 5.234, 12.892], [9.852, 7.387, 10.315], [0.556, 6.672, 5.791], [9.234, 0.341, 9.986], [3.612, 4.654, 12.695], [10.387, 0.167, 5.916], [2.803, 8.039, 6.295], [2.924, 4.26, 7.287], [10.157, 0.352, 11.324], [10.269, 0.291, 7.527], [4.72, 2.461, 21.074], [8.192, 0.587, 21.65], [5.783, 4.188, 22.622], [5.218, 4.089, 18.618], [1.508, 5.934, 23.599], [4.729, 5.944, 21.178], [9.651, 2.536, 18.948], [9.404, 5.848, 16.714], [1.279, 5.868, 19.885], [5.148, 9.883, 18.942], [6.918, 9.686, 19.857], [8.163, 7.854, 21.598], [9.194, 0.685, 23.377], [7.402, 2.443, 20.095], [3.478, 0.582, 19.661], [5.782, 0.687, 22.629], [7.98, 2.435, 23.724], [2.838, 7.686, 23.56], [6.671, 5.94, 22.004], [0.502, 1.626, 15.695], [8.452, 0.566, 17.59], [1.509, 9.431, 23.602], [3.75, 7.642, 21.727], [6.672, 2.436, 22.004], [0.969, 2.584, 20.052], [7.978, 5.93, 23.719], [6.0, 9.692, 16.937], [0.173, 7.493, 20.446], [0.303, 0.716, 20.332], [9.808, 5.878, 18.78], [9.195, 4.186, 23.364], [4.302, 8.182, 18.041], [3.923, 2.577, 18.764], [2.834, 0.683, 23.55], [10.257, 2.428, 22.661], [2.704, 7.682, 19.911], [6.672, 9.437, 22.007], [8.117, 4.196, 21.697], [2.285, 5.92, 21.755], [7.977, 9.431, 23.73], [10.256, 5.933, 22.663], [10.256, 9.431, 22.672], [5.781, 7.687, 22.631], [0.469, 4.181, 24.437], [3.791, 4.229, 21.743], [3.776, 0.685, 21.742], [8.115, 9.463, 16.208], [8.584, 4.173, 19.684], [1.697, 2.97, 16.356], [3.777, 2.5, 16.769], [9.194, 7.686, 23.373], [8.754, 7.526, 19.518], [2.836, 4.187, 23.549], [2.078, 6.177, 18.109], [1.654, 8.989, 18.13], [2.262, 9.499, 21.726], [5.434, 2.39, 12.802], [7.432, 5.981, 20.082], [5.642, 1.275, 16.273], [4.734, 9.375, 21.067], [0.468, 0.686, 24.446], [8.746, 0.764, 19.596], [5.489, 1.256, 18.299], [1.812, 2.415, 18.27], [2.719, 4.027, 19.957], [1.508, 2.432, 23.597], [0.467, 7.68, 24.444], [9.525, 9.379, 19.379], [1.012, 9.294, 19.979], [9.893, 9.59, 15.528], [0.068, 4.296, 20.527], [2.25, 2.289, 21.737], [6.162, 4.5, 17.224], [5.62, 9.738, 12.725], [8.887, 2.246, 16.23], [8.141, 5.443, 15.206], [0.85, 10.002, 14.198], [2.768, 2.96, 14.316], [10.051, 9.764, 12.494], [7.855, 5.058, 13.568], [8.344, 7.695, 17.424], [1.212, 0.209, 10.745], [8.104, 3.284, 13.482], [5.519, 5.901, 16.435], [7.412, 0.863, 15.333], [6.368, 3.142, 16.121], [5.014, 7.823, 15.876], [0.179, 4.233, 16.562], [4.085, 8.784, 11.841], [4.332, 0.656, 14.882], [7.447, 8.888, 14.357], [4.031, 1.782, 13.636], [2.171, 5.461, 14.771], [7.172, 2.197, 12.42]]}, "run_times": ["melt and quench of 2 cells with the learned potential PET-MAD, 64 runs (166 atoms): 2,166 to 7,622 s each on 4 vCPUs (AMD EPYC, Intel Xeon).", "r²SCAN relaxation, 128 runs (166 atoms): 136 to 1,329 s each on 16 vCPUs (AMD EPYC, Intel Xeon).", "HSE06 single point, 4 runs (166 atoms): 404 to 640 s each on 16 vCPUs (AMD EPYC, Intel Xeon)."]}